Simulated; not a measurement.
{"formula": "Pd13Ga5", "space_group": "C2/m", "property": "electric field gradients and quadrupole couplings", "method": {"name": "r²SCAN", "program": "our DFT code", "known_error": "In our tests on 74 crystals, 83 quadrupole couplings of various elements lay typically 10% from the measured ones, and within 25% four times in five, though small ones can be far off."}, "notes": ["The gradients are for atoms at rest. Vzz is the tensor's principal value of largest size. A coupling is the size of eQVzz/h, for the isotope's tabulated quadrupole moment Q (Stone, IAEA, INDC(NDS)-0833, 2021). A site's number counts its element's sites in the structure's order."], "caution": "Some of these results are doubtful; see the notes after them.", "structure": {"cell": {"a": 24.304, "b": 4.052, "c": 5.488, "beta": 102.51}, "sites": [["Pd", "2a", 0, 0, 0], ["Pd", "4i", 0.1127, 0, 0.624], ["Pd", "4i", 0.2119, 0, 0.0915], ["Pd", "4i", 0.2247, 0, 0.6097], ["Pd", "4i", 0.3401, 0, 0.6696], ["Pd", "4i", 0.4288, 0, 0.1243], ["Pd", "4i", 0.4554, 0, 0.6509], ["Ga", "2c", 0, 0, 0.5], ["Ga", "4i", 0.1057, 0, 0.147], ["Ga", "4i", 0.3228, 0, 0.1891]], "relaxed_in": "r²SCAN", "starting_structure": "a calculated one from the Materials Project"}, "values": {"sites": {"Pd1": {"Vzz_1e21_V_per_m2": -5.84, "asymmetry": 0.41, "isotope": "105Pd", "quadrupole_coupling_size_MHz": 93.2, "highest_NQR_line_MHz": 27.1}, "Pd2": {"Vzz_1e21_V_per_m2": 3.68, "asymmetry": 0.43, "isotope": "105Pd", "quadrupole_coupling_size_MHz": 58.7, "highest_NQR_line_MHz": 17.0}, "Pd3": {"Vzz_1e21_V_per_m2": -4.84, "asymmetry": 0.88, "isotope": "105Pd", "quadrupole_coupling_size_MHz": 77.2, "highest_NQR_line_MHz": 20.8}, "Pd4": {"Vzz_1e21_V_per_m2": -1.62, "asymmetry": 0.66, "isotope": "105Pd", "quadrupole_coupling_size_MHz": 25.8, "highest_NQR_line_MHz": 7.22}, "Pd5": {"Vzz_1e21_V_per_m2": -2.93, "asymmetry": 0.63, "isotope": "105Pd", "quadrupole_coupling_size_MHz": 46.7, "highest_NQR_line_MHz": 13.1}, "Pd6": {"Vzz_1e21_V_per_m2": -4.29, "asymmetry": 0.21, "isotope": "105Pd", "quadrupole_coupling_size_MHz": 68.5, "highest_NQR_line_MHz": 20.4}, "Pd7": {"Vzz_1e21_V_per_m2": -5.16, "asymmetry": 0.9, "isotope": "105Pd", "quadrupole_coupling_size_MHz": 82.4, "highest_NQR_line_MHz": 22.1}, "Ga1": {"Vzz_1e21_V_per_m2": 5.28, "asymmetry": 0.46, "Vzz_axis": "at 83° to its shortest bond (to Pd)", "isotope": "69Ga", "quadrupole_coupling_size_MHz": 21.8, "highest_NQR_line_MHz": 11.3}, "Ga2": {"Vzz_1e21_V_per_m2": 5.78, "asymmetry": 0.22, "Vzz_axis": "at 88° to its shortest bond (to Pd)", "isotope": "69Ga", "quadrupole_coupling_size_MHz": 23.9, "highest_NQR_line_MHz": 12.0}, "Ga3": {"Vzz_1e21_V_per_m2": 3.22, "asymmetry": 0.85, "Vzz_axis": "at 74° to its shortest bond (to Pd)", "isotope": "69Ga", "quadrupole_coupling_size_MHz": 13.3, "highest_NQR_line_MHz": 7.42}}}, "ground_state": {"method": "r²SCAN", "program": "our DFT code", "energy_above_hull_meV_per_atom": 0, "magnetic_order": "none"}, "notes_on_the_results": {"notes": ["By Löwdin's projections, Ga1's p orbital along the axis of Vzz holds 0.67 electrons, and the two across it 0.71 each on average; Ga2's p orbital along the axis of Vzz holds 0.64 electrons, and the two across it 0.74 each on average; Ga3's p orbital along the axis of Vzz holds 0.67 electrons, and the two across it 0.73 each on average. These counts move charge from anions to cations, so they compare only between sites with like neighbours, and to about 0.03 electron. In our tests an imbalance of under 0.2 electron followed the gradient poorly.", "The gradient at Pd1, Pd2, Pd3, Pd4, Pd5, Pd6 and Pd7 is what is left of large parts that cancel. In our repeats of gradients over 0.3 × 10²¹ V/m² that passed our other checks, our DFT code's and VASP's sizes differed by over a quarter at 3 of 36 sites of Pd and 12 of 55 of Pt.", "At Pd1, Pd2, Pd3, Pd4, Pd5, Pd6 and Pd7, a coarser mesh of k-points may change the gradient by up to a quarter, or by 0.04 × 10²¹ V/m² where it is small.", "Where the asymmetry is near 1, Vzz's sign and axis say little."]}, "run_times": {"this_property": ["Our DFT code, r²SCAN single point with electric field gradients, 2 runs (18 atoms): 27 s (405 k-points) and 43 s (720 k-points) on 16 vCPUs (AMD EPYC).", "Our DFT code, r²SCAN single point (18 atoms, 405 k-points): 44 s on 16 vCPUs (AMD EPYC).", "Together these used 30 vCPU-minutes."]}}